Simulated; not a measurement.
{"formula": "TiNi4Ir", "space_group": "F-43m", "property": "Bader charges", "method": {"name": "r²SCAN, with Bader's analysis of the density", "program": "our DFT code", "known_error": "In our tests on over 100 crystals, our DFT code's and VASP's mean charges of an element differed by 0.01 e in the median, and by about 0.3 e at most, in perchlorates, where our DFT code's match a calculation with all the electrons."}, "notes": ["A Bader charge is not an oxidation state: in a salt it's usually smaller, and in an alloy it also counts how the atoms share the space.", "Our own script averages the atoms' charges, and gives any maximum of the density on a bond between two like atoms of a non-metal or metalloid to those atoms.", "Electrons between the atoms, as in an electride, count as an atom's unless the density has a maximum there.", "The values leave out spin–orbit coupling."], "caution": "The crystal's structure or ground state is in some doubt; see the notes after the results.", "values": {"mean_charges_e": {"Ti": 1.6, "Ni": -0.18, "Ir": -0.89}, "mean_basin_volumes_Å3": {"Ti": 9.2, "Ni": 10.7, "Ir": 18.7}}, "structure": {"cell": {"a": 6.568}, "sites": [["Ti", "4a", 0, 0, 0], ["Ni", "16e", 0.6242, 0.6242, 0.6242], ["Ir", "4c", 0.25, 0.25, 0.25]], "relaxed_in": "r²SCAN", "starting_structure": "a calculated one from the Alexandria database"}, "ground_state": {"method": "r²SCAN", "program": "our DFT code", "energy_above_hull_meV_per_atom": 82, "magnetic_order": "ferrimagnetic"}, "notes_on_the_results": {"notes": ["The remaining notes are on the crystal's structure and ground state.", "DFT often gives a metal weak moments that the real one lacks, so this one's may not be real."]}, "run_times": {"this_property": ["Our DFT code, r²SCAN single point with Bader charges (6 atoms, 11×11×11 k-mesh, spin-polarised): 77 s on 4 vCPUs (Intel Xeon)."]}}